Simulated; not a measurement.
{"material": "amorphous Sn₃₇In₂₇Si₂₂Ga₁₄ oxide", "nominal_atomic_percent": {"Ga": 5.01, "In": 9.66, "O": 64.22, "Si": 7.87, "Sn": 13.24}, "how_its_cells_were_made": "The learned potential PET-MAD-S 1.6 cooled 6 melts of about 98 atoms (starting temperature 3700 to 4200 K) at 81 to 92 K/ps, with its pressure corrected to DFT's, to 45% of their starting temperature, and then to 300 K in a few ps. VASP, in r²SCAN+rVV10 without spin, then relaxed each glass's atoms and volume at 0 K. Springs kept the hot anions from pairing. So fast a quench leaves more disorder than a real glass has, and the composition may really crystallise or unmix.", "cell": "Number 6 of 6. One cell's values scatter about the glass's.", "atoms_in_the_cell": {"Ga": 4, "In": 10, "O": 63, "Si": 8, "Sn": 13}, "structure": {"method": "A learned potential's quench, last relaxed in r²SCAN+rVV10 by our DFT code.", "cubic_cell_side_angstrom": 10.786, "positions_angstrom": {"Ga": [[10.42, 7.02, 5.58], [0.96, 2.91, 4.13], [9.39, 8.04, 2.77], [6.59, 1.13, 3.87]], "In": [[6.23, 3.9, 6.03], [6.64, 9.16, 2.0], [10.07, 2.76, 10.0], [6.1, 0.49, 7.49], [2.96, 4.99, 5.74], [8.66, 7.46, 10.4], [9.51, 9.38, 8.07], [4.75, 0.6, 0.56], [1.79, 4.61, 0.57], [2.87, 9.85, 8.06]], "O": [[0.91, 4.36, 3.08], [0.78, 8.57, 7.94], [10.54, 4.2, 0.63], [9.99, 0.03, 6.61], [5.16, 1.51, 2.43], [7.69, 8.03, 3.56], [0.71, 8.68, 5.32], [8.99, 1.19, 0.11], [1.36, 6.52, 10.48], [4.43, 9.26, 0.97], [9.29, 6.71, 1.43], [4.1, 4.88, 3.82], [5.35, 4.3, 9.62], [5.89, 10.17, 3.75], [3.24, 8.78, 4.08], [3.07, 1.39, 10.69], [6.43, 3.08, 3.97], [9.73, 6.09, 9.14], [4.69, 5.04, 6.83], [3.26, 8.46, 6.53], [7.29, 1.14, 5.72], [9.03, 9.48, 1.77], [4.31, 6.53, 10.67], [6.24, 2.63, 7.78], [1.66, 3.31, 5.86], [8.62, 3.87, 2.72], [10.7, 5.7, 6.82], [10.07, 10.27, 4.08], [2.49, 5.69, 7.99], [10.14, 6.7, 3.8], [10.15, 1.97, 4.51], [8.07, 3.85, 9.34], [0.6, 0.87, 9.93], [4.42, 2.72, 5.37], [9.98, 2.85, 7.86], [5.36, 7.4, 8.3], [4.93, 10.35, 9.07], [1.51, 3.27, 9.65], [10.73, 1.1, 2.09], [8.39, 3.74, 6.02], [7.3, 5.66, 7.25], [7.91, 0.41, 8.68], [2.47, 1.91, 3.77], [5.46, 7.22, 2.74], [6.18, 4.63, 1.79], [7.1, 5.48, 4.14], [1.19, 9.29, 1.36], [6.73, 10.54, 0.38], [3.54, 3.9, 1.4], [2.62, 6.54, 1.96], [9.93, 9.14, 10.07], [3.09, 8.51, 9.58], [6.75, 7.82, 0.37], [6.47, 2.01, 10.28], [6.34, 9.44, 6.56], [2.46, 1.19, 8.07], [1.84, 6.59, 5.18], [8.13, 1.0, 2.95], [5.78, 7.36, 5.32], [1.58, 0.19, 5.62], [7.78, 8.38, 8.71], [9.0, 7.98, 6.34], [4.23, 0.17, 6.33]], "Si": [[2.31, 8.12, 5.23], [6.51, 6.97, 3.93], [7.1, 4.24, 3.04], [9.67, 0.88, 3.28], [1.98, 1.71, 9.59], [7.59, 0.77, 10.24], [0.2, 10.26, 5.41], [6.53, 3.29, 9.25]], "Sn": [[10.05, 5.12, 2.34], [0.84, 6.68, 8.56], [4.46, 5.71, 1.84], [4.83, 9.3, 5.23], [10.53, 10.45, 0.66], [4.09, 2.96, 3.22], [7.05, 7.62, 7.04], [9.04, 1.89, 6.34], [2.5, 8.03, 0.66], [4.36, 5.73, 8.71], [9.05, 4.79, 7.69], [2.87, 1.65, 5.97], [5.24, 8.51, 9.99]]}}, "density": {"method": "The volume that VASP's r²SCAN+rVV10 gave after the learned potential's quench.", "known_error": "It was 4% from the measured density (root mean square) in 45 oxide glasses and dense films.", "g_per_cm3": 5.56}, "thermal_conductivity": {"method": "Calculated by the harmonic theory of Allen and Feldman, in r²SCAN+rVV10 without spin, by our plane-wave PAW DFT code. That relaxed the cell's atoms again at its volume, to 0.003 eV/Å, and found its force constants by perturbation theory, at 500 eV and Γ. They were interpolated to 4×4×4 wavevectors, with the long-ranged forces of the Born charges. A mode's diffusivity sums its couplings to the others by the heat flux, and we gave that sum's delta function a Gaussian's standard deviation of 1.2 meV, which is four spacings of the lower half of the modes. The modes have Bose–Einstein statistics, and the structure is frozen at every temperature. Anharmonicity, the long free paths of sound waves, any electrons' heat and a film's interfaces are left out.", "known_error": "It usually reads low, and it failed its check on films. For about 55 bulk oxide glasses at room temperature, it gave a median 0.8 of the measured value, and 0.65 to 1.1 for eight in ten. About a quarter of those were measured as diffusivities, which we multiplied by our own heat capacities. For 19 oxide and nitride films the median was 0.8 too, but that range was 0.5 to 1.6, and it predicted the changes between one laboratory's films no better than assuming none. In–Zn and In–Ga–Zn oxides read 0.45 to 0.75, and no oxide of Hf or Zr could be checked. Other temperatures are nearly unchecked, and the cold values can be much lower still, as Si₃N₄'s was at 100 K.", "at_300_k_w_per_m_k": 0.675, "along_x_y_and_z_at_300_k_w_per_m_k": [0.666, 0.705, 0.654], "by_temperature_w_per_m_k": {"100 K": 0.388, "150 K": 0.505, "200 K": 0.583, "250 K": 0.637, "300 K": 0.675, "400 K": 0.722, "500 K": 0.749, "600 K": 0.765}}, "dielectric_response": {"method": "Perturbation theory in r²SCAN+rVV10 by our DFT code, on a shifted 2×2×2 mesh, with the ions' part from the harmonic modes at Γ. One soft mode can dominate that part in a cell.", "known_error": "These weren't themselves checked against measurements. In 356 oxide cells both constants were a median 2% above those of a method in VASP, whose static constant erred by about 25% against measured oxides. That one was 1.6 to 1.8 times too high for five of nine films with much La or Zr, and only 0.4 to 0.6 of the four highest measured constants, those of Nb₂O₅, SrTa₂O₆, LaLuO₃ and a bismuth borate.", "electronic_dielectric_constant": 3.69, "static_dielectric_constant": 13.9, "mean_born_charges_e": {"Ga": 3.01, "In": 3.33, "O": -1.95, "Si": 3.31, "Sn": 3.92}}, "run_times": ["r²SCAN+rVV10 relaxation, perturbation theory with a field and Allen–Feldman sums in our DFT code (98 atoms): 557 s on 16 vCPUs (AMD EPYC)."]}